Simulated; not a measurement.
{"formula": "ZrSiO4", "space_group": "I4_1/amd", "property": "each d shell's own U and V, and the gap and moments with them", "method": {"name": "linear response for U and V in r²SCAN, starting from the crystal as relaxed in r²SCAN", "program": "dft", "settings": {"element": "Zr"}, "run_in": "r²SCAN+U+V", "as_run": ["The DFT code calculated U and V by linear response in r²SCAN, without spin and with no atom moved, and repeated that until they were self-consistent."], "by_quantity": ["band gap: r²SCAN with its own U and V"], "in_general": "U, the repulsion within a d shell, and V, that with the ligands' p shells, come from their occupations' response to shifted levels, self-consistently in r²SCAN, on the ground state's structure and magnetic order. A U belongs to its functional and orbitals, here the 2+ ions'. Gaps missed measured ones by 0.4 eV on average in chlorides, bromides and chalcogenides, and 1 in oxides. MnF₂'s is over 3 eV too narrow. The DFT code calculates the states, their responses and each U and V. Our own scripts take means, gaps and orbitals' shares from its outputs, and the middle of any V that it gives only as a range.", "caveats": ["U and V are calculated, but the orbitals on which they act were chosen here partly for giving gaps nearer to some measured ones, perhaps including this crystal's."]}, "notes": ["The DFT code calculated U and V by linear response in r²SCAN, without spin and with no atom moved, and repeated that until they were self-consistent."], "values": {"mean_U_by_linear_response_in_r²SCAN_in_eV": 3.52, "mean_V_to_the_ligands_by_linear_response_in_r²SCAN_in_eV": 0.89, "band_gap_by_r²SCAN+U+V_in_eV": 6.17, "band_gap_by_r²SCAN+U_with_its_own_U_and_no_V_in_eV": 5.91, "largest_moment_of_an_atom_by_r²SCAN+U+V_in_μB": 0}, "structure": {"origin_choice": 2, "cell": {"a": 6.624, "c": 5.988}, "sites": [["Zr", "4a", 0, 0.75, 0.125], ["Si", "4b", 0, 0.25, 0.375], ["O", "16h", 0, 0.066, 0.1959]], "relaxed_in": "r²SCAN", "starting_structure": "a measured one from the Crystallography Open Database"}, "notes_on_the_results": {"notes": ["U: Zr 3.52 eV. V: Zr–O 1.04 eV at 2.14 Å and 0.73 eV at 2.28 Å.", "Raising the d levels of one Zr atom drives electrons out of its shell at 0.235 per eV with the potential held, and at 0.139 once the other electrons have responded. U is roughly the difference of those two rates' reciprocals.", "Occupations of the natural d orbitals, out of 1: Zr, 1.72 electrons, 0.22, 0.17 × 3, 0.12 of each spin.", "Band gap: U and V give 6.17 eV, the same U alone gives 5.91 eV, and plain r²SCAN gives 5.23 eV.", "Within 0.3 eV of the k-mesh's band edges, the valence band is 98% O p, and the conduction band 85% Zr d and 5% O p. Here d is counted on the 2+ ions' orbitals."]}, "run_times": {"this_calculation": ["r²SCAN+U+V self-consistent Hubbard parameters by DFPT with ground states and bands (12 atoms, 2×2×2 k-mesh, 4-point q-mesh): 4.3 min on 4 vCPUs (Intel Xeon)."]}}